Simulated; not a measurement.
{"formula": "Zn2TeSe", "space_group": "P-4m2", "property": "point defect", "of": {"defect": "N on Se's site"}, "method": {"name": "r²SCAN+rVV10 supercell at one k-point, searched from several starting structures in PBEsol, corrected for its size, and set against HSE06's band edges", "program": "VASP 6.6.1, with our DFT code for the band edges and the permittivity, and pydefect 0.10.1 for the correction", "known_error": "Twenty-four acceptors' levels were 0.26 eV from measured ones on average, and mostly too deep; formation energies were 0.5 eV off for Schottky and Frenkel pairs, nearly all in halides, and a like calculation of neutral oxygen vacancies was 0.8 eV off."}, "notes": ["Charges from +1 to −1 were calculated, in a supercell of 48 atoms whose images lie 11.0 Å apart. There, at one mean-value k-point, away from Γ, VASP relaxed eight defect structures with PBEsol, and then, with r²SCAN+rVV10, the best at each charge that the defect held. A relaxation stops, often at its first step in the second functional, once it is predicted to gain under 4 meV more in the first or 8 meV in the second, and that gain is counted. One that runs out of steps may have up to 50 meV left. The size correction (after Kumagai and Oba) uses a static permittivity of 9.9 to 10.1 by axis.", "N₂ is taken as no richer than at 1000 K and 1 bar, and all else is at 0 K.", "Only the nearest neighbours are listed, so longer bonds may be left out.", "The remaining notes are on the crystal's structure and ground state.", "The gap in r²SCAN+rVV10 is typically 20 to 30% too narrow, by our tests.", "With spin–orbit coupling a gap in r²SCAN+rVV10 is usually too narrow, so it needn't be nearer the real one than the gap without."], "caution": "Some of these results are doubtful; see the notes after them.", "values": {"host_band_gap_eV": 1.99, "stable_charges": [0, -1], "transition_levels": [{"charges": "0/-1", "above_valence_band_eV": 0.07, "below_conduction_band_eV": 1.91, "kind": "shallow acceptor"}], "formation_energy_with_fermi_level_at_valence_band_top_eV": {"0": 2.53, "-1": 2.6}, "formation_energy_with_fermi_level_in_mid_gap_eV": 1.61, "growth_for_these_energies": {"favours_the_defect": "most", "chemical_potentials_from_elements_at_0_K_eV": {"N": -1.03, "Se": -1.66}, "in_equilibrium_with": ["the phases into which the crystal would decompose, in its place", "N₂ gas at 1000 K and 1 bar", "elemental Zn", "solid ZnTe from the Materials Project"]}}, "structure": {"cell": {"a": 4.152, "c": 5.847}, "sites": [["Zn", "2g", 0, 0.5, 0.2686], ["Te", "1a", 0, 0, 0], ["Se", "1c", 0.5, 0.5, 0.5]], "relaxed_in": "r²SCAN+rVV10", "starting_structure": "an ordered model of a disordered alloy, made by putting other elements into a structure from the Materials Project or the Crystallography Open Database and relaxing it with the learned potential PET-OMat"}, "ground_state": {"method": "r²SCAN+rVV10", "program": "our DFT code", "energy_above_hull_meV_per_atom": 25, "magnetic_order": "none"}, "repeats": [{"of": "the study of a defect", "report": ["With r²SCAN+rVV10, our DFT code recomputed the charge states that are stable or nearly so, on VASP's structures, with its own PAW files and elemental energies. The conditions of growth, the permittivity and HSE06's shift of the band edges weren't recomputed. Our DFT code's orbitals weren't examined, so VASP's runs decide which states count, and which of them move with a band edge. VASP's values are in brackets. Counting from the valence-band top, it has (0/−1) shallow, about 0.072 eV from the valence-band top by a hydrogen-like model (shallow, about 0.072 eV from the valence-band top by a hydrogen-like model). The defect's formation energy in mid-gap is 1.70 eV (1.61 eV). A shallow level comes from our DFT code's own mass, but the search for a deeper state wasn't repeated.", "VASP finds no donor level, and the states that our DFT code repeated give none. A shallow level is a hydrogen-like estimate from our DFT code's own mass, and the search for a deeper state wasn't repeated."], "run_times": {"this_calculation": ["Our DFT code, r²SCAN+rVV10 single point, 2 runs (48 atoms, 1 k-point): 25 s (charged cell) and 29 s on 4 vCPUs (AMD EPYC).", "pydefect, finite-size charge corrections: 2 s on 4 vCPUs (Intel Xeon).", "Our DFT code, r²SCAN+rVV10 single point with band energies, 2 runs (4 atoms, 245 k-points): 8 s (bands at 26 k-points) and 9 s (bands at 4 k-points) on 4 vCPUs (AMD EPYC).", "Together these used 4.9 vCPU-minutes."]}}], "notes_on_the_results": {"notes": ["Aligned by the mean electrostatic potential, HSE06's valence-band top lies 0.27 eV below r²SCAN+rVV10's, and its conduction-band bottom 0.25 eV above r²SCAN+rVV10's, whose gap is 1.47 eV with the supercell's settings. These values leave out spin–orbit coupling, which narrows the ground state's gap by 0.23 eV. Unless it is said below, a deep level stays put while those edges move, so its depth changes by that edge's shift.", "The level (0/−1) is shallow: no deeper state of its hole was found by a search that began in PBEsol, and a hydrogen-like model with a calculated band mass of 0.53 free-electron masses binds it by roughly 0.072 eV.", "At a charge of −1, it has 4 Zn at 1.98 Å, where Se had 4 Zn at 2.48 Å.", "These energies put the crystal 25 meV per atom above its competing phases of other formulas, which is within the functional's error, so it is taken as level with them, which narrows the chemical potentials' range or fixes them.", "With the Fermi level at the valence-band top, the formation energy is 3.76 eV at a charge of +1. By these runs that charge is never stable, and in a larger cell the defect may not keep it.", "The remaining notes are on the crystal's structure and ground state.", "Another structure of this formula, one from Alexandria in space group I-42d, lies 11 meV per atom below the crystal."]}, "run_times": {"this_property": ["Our DFT code, r²SCAN single point, 2 runs (4 atoms): 8 s (96 k-points) and 14 s (392 k-points) on 4 vCPUs (Intel Xeon).", "Our DFT code, r²SCAN single point with band energies, 3 runs (4 atoms): from 7 s (96 k-points, bands at 3 k-points) to 19 s (96 k-points, bands at 78 k-points) on 4 vCPUs (Intel Xeon), summing to 35 s.", "Our DFT code, HSE06 single point with band energies (4 atoms, 108 k-points, bands at 1 k-point): 13 s on 16 vCPUs (AMD EPYC).", "Our DFT code, r²SCAN DFPT Γ-point phonons, permittivity and Born charges with their ground state (4 atoms, 150 k-points, 968-point k-mesh for the density and further k-points of its own for the field's response): 1.9 min on 4 vCPUs (Intel Xeon).", "pydefect, finite-size charge corrections, 7 runs: 2 to 3 s each on 4 vCPUs (Intel Xeon), summing to 15 s.", "Its runs, timed or not, include those on the perfect crystal, and any on an element, but not those behind its hull of competing phases."]}}